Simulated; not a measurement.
{"formula": "Ta4WMn5", "space_group": "P4/mmm", "property": "relaxed structure and formation energy", "method": {"name": "r²SCAN", "program": "dft", "known_error": "On alloys and other crystals with few anions or none in our tests, it missed measured formation enthalpies by 0.05 eV per atom and volumes by 1.5% on average. Its competing phases and elements may have used any of our builds. Put on one zero, their energies agreed within 0.13 meV per atom in nine of ten, but about one magnetic run in fifty ended in another state."}, "notes": ["A learned potential took the relaxation's first steps, and DFT finished it. No distortion of lower symmetry was looked for, except any that an order of spins or orbitals brings, so the crystal may be unstable against one.", "The values with spin–orbit coupling rest on a further run, with no atom moved. All the others leave it out.", "The hull is built from a list of measured and predicted phases of these elements, in the same method. Most of those were relaxed by a learned potential and then loosely by DFT, which in a few left the potential's cell as it was.", "In our tests the cohesive energies of 22 transition metals missed by 0.4 eV per atom on average, and a compound carries its elements' errors in proportion.", "The states at the Fermi level are averaged over about 0.1 eV.", "A label such as Ta1 counts that element's sites, in the structure's order.", "The formation energy is relative to bcc Ta, bcc W and antiferromagnetic δ-Mn (lower in r²SCAN than its usual form).", "Our list of phases has no other structure of this formula, so none was compared."], "values": {"formation_energy_eV_per_atom": -0.048, "energy_above_hull_meV_per_atom": 62, "cohesive_energy_eV_per_atom": 5.64, "band_gap_eV": 0.0, "states_at_fermi_level_per_eV_per_atom": 0.29, "unenhanced_sommerfeld_coefficient_mJ_per_K2_per_mol_of_atoms": 0.68, "density_g_per_cm3": 14.09, "volume_Å3_per_atom": 13.93, "magnetic_order": "none", "formation_energy_with_spin_orbit_eV_per_atom": -0.056, "band_gap_with_spin_orbit_eV": 0.0, "states_at_fermi_level_with_spin_orbit_per_eV_per_atom": 0.27, "dimensions_of_bonding": 3, "is_polar": false, "nearest_neighbours_Å": {"W–Mn": 2.59, "Ta–Mn": 2.61}, "neighbours": {"Ta1": "8 Mn (4 at 2.61 and 4 at 2.65 Å), 1 W at 3.02 Å and 5 Ta (4 at 3.03 and 1 at 3.04 Å)", "Ta2": "8 Mn (4 at 2.63 and 4 at 2.64 Å) and 6 Ta (4 at 3.03 and 2 at 3.04 Å)", "W": "8 Mn at 2.59 Å, 2 Ta at 3.02 Å and 4 W at 3.03 Å", "Mn1": "8 Ta at 2.63 Å and 6 Mn (4 at 3.03 and 2 at 3.07 Å)", "Mn2": "4 W at 2.59 Å, 4 Ta at 2.65 Å and 6 Mn (1 at 2.92, 4 at 3.03 and 1 at 3.06 Å)", "Mn3": "8 Ta (4 at 2.61 and 4 at 2.64 Å) and 6 Mn (4 at 3.03, 1 at 3.06 and 1 at 3.07 Å)"}, "lowest_mixture_of_other_formulas": [{"formula": "TaMn", "space_group": "Pm-3m", "share_of_atoms": 0.7, "formation_energy_eV_per_atom": -0.131, "structure_is_by_analogy": true}, {"formula": "TaW2", "space_group": "I4/mmm", "share_of_atoms": 0.15, "formation_energy_eV_per_atom": -0.119, "structure_is_from": "OQMD"}, {"formula": "Mn", "share_of_atoms": 0.15}], "energy_above_that_mixture_meV_per_atom": 62}, "structure": {"cell": {"a": 3.031, "c": 15.167}, "sites": [["Ta", "2g", 0, 0, 0.1992], ["Ta", "2g", 0, 0, 0.3997], ["W", "1a", 0, 0, 0], ["Mn", "1d", 0.5, 0.5, 0.5], ["Mn", "2h", 0.5, 0.5, 0.0961], ["Mn", "2h", 0.5, 0.5, 0.2978]], "relaxed_in": "r²SCAN", "before_relaxation": {"source": "a calculated one from the Alexandria database", "space_group": "P4/mmm", "cell": {"a": 3.047, "c": 15.257}, "sites": [["Ta", "2g", 0, 0, 0.1993], ["Ta", "2g", 0, 0, 0.3998], ["W", "1a", 0, 0, 0], ["Mn", "1d", 0.5, 0.5, 0.5], ["Mn", "2h", 0.5, 0.5, 0.0967], ["Mn", "2h", 0.5, 0.5, 0.298]]}}, "notes_on_the_results": {"notes": ["No lower state came from starting with parallel or opposed spins."]}, "run_times": {"relaxation_and_ground_state": ["The learned potential PET-OMat, first guess at the structure, which DFT may not use (10 atoms): 9 s on 4 vCPUs (AMD EPYC).", "r²SCAN single point, 22 runs: from 20 s (10 atoms, 256 k-points, light settings) to 1.7 min (20 atoms, 128 k-points, spin-polarised, light settings) on 4 vCPUs (Intel Xeon), summing to 20 min.", "r²SCAN single point, 3 runs (20 atoms, 128 k-points, spin-polarised, light settings): 11 to 31 s each on 16 vCPUs, summing to 71 s.", "r²SCAN relaxation (10 atoms, 288 k-points, 5 steps): 42 s on 4 vCPUs (Intel Xeon).", "r²SCAN relaxation, 3 runs (10 atoms): from 11 s (676 k-points, 4 steps) to 19 s (288 k-points, spin-polarised, 9 steps) on 16 vCPUs (AMD EPYC), summing to 46 s.", "r²SCAN single point (10 atoms, 256 k-points, spin-polarised, light settings): 90 s on 4 vCPUs (Intel Xeon).", "r²SCAN single point (20 atoms, 128 k-points, spin-polarised, light settings): 2.3 min on 16 vCPUs (AMD EPYC).", "r²SCAN single point with band energies (10 atoms, 324 k-points, bands at 162 k-points): 8 s on 16 vCPUs (AMD EPYC).", "r²SCAN single point with density of states (10 atoms, 162 k-points, 1,296-point k-mesh for the density of states): 35 s on 4 vCPUs (Intel Xeon).", "r²SCAN+SOC single point with density of states (10 atoms, 162 k-points, 1,296-point k-mesh for the density of states): 19 s on 16 vCPUs (AMD EPYC).", "Together these used 2.8 vCPU-hours."]}}